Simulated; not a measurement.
{"material": "amorphous Zn₀.₉Al₀.₁O₁.₀₅ on GaN", "family": "amorphous insulators on GaN and silicon carbide", "design": {"channel": "GaN", "host": "Zn", "guest": "Al", "share": 0.1, "nitrogen": 0}, "what": "one cell of amorphous Zn₀.₉Al₀.₁O₁.₀₅", "formula": "Al6Zn58O67", "method": "Quenched from the melt with the learned potential PET-MAD, which also gave the vibrations, and relaxed with its cell in r²SCAN (our DFT code). The gap with vibrations is from one snapshot, so its difference from the gap at rest is noisy. A gap is at Γ. It passes over one filled level for every 20 anions, and up to as many empty ones that are spread over fewer than ten atoms. The optical permittivity is from r²SCAN in VASP.", "check_against_measurements": {"summary": "Barriers for holes were compared with 18 photoemission values from three groups, mostly of simple oxides on GaN. A change of insulator within one group's values was 0.63 eV off, against 1.03 eV for predicting no change, but among the metal oxides alone it was hardly better than predicting no change. Barriers for electrons failed the same check (1.6 eV off, no better than no change), and oxynitrides, the interface's own dipole and the other properties are unchecked.", "properties": {"barrier for holes": {"bar": "missed, with an error in a change of 0.63 eV, where 0.5 was allowed and predicting no change gives 1.03", "least_change_taken_as_resolved": "0.65 eV"}}, "failed": {"barrier for electrons": "an error in a change of 1.63 eV, against a bar of 0.50 and 1.60 for predicting no change"}}, "known_limit": "Against 12 measured cases on GaN and SiC, ten of this method's conduction edges were within about 0.8 eV, as often high as low. MgO's was about 3 eV too low, and that of an oxide of Al and Ti 1.5 eV too high. So a change in the barrier for electrons between insulators was no better than predicting none.", "caveats": ["By our own rule, a cell is partly crystallised if its cations' strongest Bragg peak is over half a perfect crystal's. Glassy ones have 0.15 to 0.4 of it, and some lie between.", "The hybrid's gaps of these glasses can miss those of real films by about 2 eV either way. Silica's is 9.9 eV against a measured 8.9 (Afanas'ev and Stesmans, 2000), and MgO's barriers on GaN are 2.3 eV for holes and 0.1 for electrons, against a measured 1.2 and 2.8 (Supardan and colleagues, 2019)."], "quench_ps": 15.0, "partly_crystallised": false, "density_g_cm3": 5.103, "optical_permittivity_zz": 3.994, "gap_ev": {"r2scan": 1.53, "hse06": 2.762, "dielectric_dependent_pbe0": 3.488, "dielectric_dependent_pbe0_with_vibrations": 3.323}, "cations": {"Al": {"anions_around": 4.0, "median_bond_angstrom": 1.751}, "Zn": {"anions_around": 3.948, "median_bond_angstrom": 1.988}}, "largest_force_left_ev_angstrom": 0.016, "structure_from_learned_potential": {"lattice_angstrom": [[11.847, 0.0, 0.0], [0.0, 11.847, 0.0], [0.0, 0.0, 11.847]], "sites_fractional": [["O", 0.9305, 0.8059, 0.237], ["Zn", 0.0446, 0.357, 0.7016], ["Zn", 0.2371, 0.1886, 0.9081], ["O", 0.9047, 0.6333, 0.3997], ["Zn", 0.8554, 0.6525, 0.2428], ["O", 0.1655, 0.8133, 0.3346], ["Zn", 0.9912, 0.549, 0.51], ["O", 0.7099, 0.0636, 0.9247], ["Zn", 0.3943, 0.6105, 0.011], ["O", 0.8997, 0.8478, 0.4955], ["O", 0.638, 0.7455, 0.4435], ["Zn", 0.2359, 0.4645, 0.8492], ["O", 0.0122, 0.1643, 0.9817], ["O", 0.3184, 0.9746, 0.7183], ["Zn", 0.3579, 0.4387, 0.6086], ["Zn", 0.8902, 0.9203, 0.3443], ["O", 0.1346, 0.826, 0.0447], ["O", 0.2138, 0.2042, 0.3521], ["O", 0.0568, 0.9791, 0.6811], ["Zn", 0.5014, 0.823, 0.4799], ["O", 0.6667, 0.9281, 0.6337], ["Zn", 0.426, 0.0563, 0.8003], ["O", 0.0621, 0.444, 0.4092], ["Zn", 0.0081, 0.8255, 0.624], ["O", 0.762, 0.0103, 0.388], ["O", 0.7502, 0.5255, 0.8461], ["Zn", 0.2264, 0.8229, 0.1787], ["Zn", 0.5732, 0.0629, 0.569], ["Zn", 0.078, 0.0132, 0.0302], ["O", 0.2087, 0.4231, 0.2339], ["O", 0.2783, 0.3882, 0.4823], ["Zn", 0.3218, 0.9497, 0.9966], ["Zn", 0.7395, 0.6647, 0.9297], ["Zn", 0.1191, 0.6221, 0.7139], ["Zn", 0.0693, 0.0822, 0.5598], ["Zn", 0.323, 0.091, 0.4079], ["O", 0.5085, 0.2008, 0.065], ["O", 0.3535, 0.7858, 0.5766], ["Zn", 0.5822, 0.507, 0.7926], ["Zn", 0.0366, 0.4207, 0.2453], ["O", 0.2215, 0.9987, 0.4944], ["Zn", 0.6921, 0.0239, 0.7698], ["Zn", 0.0086, 0.5524, 0.0052], ["Zn", 0.9275, 0.9865, 0.7854], ["O", 0.4417, 0.1068, 0.3014], ["Zn", 0.1439, 0.1971, 0.1957], ["O", 0.2721, 0.5447, 0.7046], ["O", 0.9164, 0.3195, 0.8232], ["O", 0.6615, 0.4488, 0.1681], ["Al", 0.609, 0.5859, 0.1342], ["O", 0.4691, 0.9535, 0.9307], ["O", 0.3866, 0.2112, 0.851], ["O", 0.0001, 0.0391, 0.415], ["O", 0.7591, 0.6461, 0.6289], ["Zn", 0.9564, 0.1213, 0.2874], ["O", 0.9371, 0.53, 0.1683], ["Al", 0.5446, 0.209, 0.3467], ["Zn", 0.2097, 0.5098, 0.3819], ["Zn", 0.4646, 0.9476, 0.2388], ["Zn", 0.4499, 0.3225, 0.9619], ["Zn", 0.2223, 0.3983, 0.0758], ["Al", 0.3289, 0.9351, 0.5806], ["Al", 0.0278, 0.298, 0.9211], ["O", 0.5889, 0.362, 0.8776], ["O", 0.6725, 0.7984, 0.8693], ["Zn", 0.3764, 0.6792, 0.7163], ["Zn", 0.6285, 0.3495, 0.5564], ["O", 0.5319, 0.6357, 0.7042], ["Zn", 0.1344, 0.974, 0.3418], ["O", 0.0574, 0.3968, 0.0279], ["O", 0.5821, 0.2045, 0.4881], ["Zn", 0.2018, 0.7297, 0.9276], ["Zn", 0.6329, 0.7901, 0.2817], ["O", 0.3645, 0.7249, 0.882], ["O", 0.8353, 0.0801, 0.6843], ["O", 0.5003, 0.3975, 0.6628], ["Zn", 0.0211, 0.75, 0.3844], ["Zn", 0.7581, 0.3628, 0.8843], ["Al", 0.3923, 0.6753, 0.2661], ["Zn", 0.5197, 0.2679, 0.7549], ["O", 0.314, 0.6252, 0.3805], ["O", 0.042, 0.241, 0.5884], ["O", 0.0936, 0.6987, 0.5476], ["Zn", 0.9636, 0.7689, 0.8587], ["Zn", 0.8249, 0.5111, 0.6965], ["O", 0.9962, 0.5103, 0.6687], ["O", 0.4483, 0.9804, 0.504], ["Zn", 0.5673, 0.0682, 0.9922], ["O", 0.6602, 0.1883, 0.2569], ["Zn", 0.8988, 0.2059, 0.0896], ["O", 0.6246, 0.9434, 0.2037], ["O", 0.3448, 0.4517, 0.9769], ["Zn", 0.85, 0.2372, 0.6827], ["Zn", 0.8009, 0.9783, 0.5487], ["O", 0.1159, 0.7788, 0.7864], ["O", 0.4981, 0.5815, 0.2312], ["Zn", 0.8189, 0.4358, 0.1294], ["O", 0.0878, 0.0396, 0.195], ["Zn", 0.3198, 0.3334, 0.325], ["O", 0.9861, 0.2643, 0.2221], ["O", 0.3273, 0.9704, 0.1552], ["Zn", 0.375, 0.1445, 0.1498], ["O", 0.2023, 0.0266, 0.9199], ["O", 0.4571, 0.8027, 0.3139], ["Zn", 0.7209, 0.7846, 0.7133], ["Zn", 0.9755, 0.8044, 0.0825], ["Zn", 0.7946, 0.7195, 0.4885], ["O", 0.4758, 0.3306, 0.2994], ["O", 0.7088, 0.6837, 0.184], ["O", 0.8821, 0.8305, 0.7356], ["O", 0.836, 0.0636, 0.1661], ["O", 0.56, 0.1156, 0.725], ["O", 0.7824, 0.306, 0.0413], ["O", 0.1503, 0.3158, 0.8311], ["Zn", 0.5617, 0.4658, 0.3256], ["Zn", 0.6076, 0.6067, 0.5617], ["O", 0.761, 0.3627, 0.6528], ["Zn", 0.1758, 0.9365, 0.7837], ["Zn", 0.2375, 0.7343, 0.4717], ["O", 0.1312, 0.5832, 0.8986], ["Al", 0.7137, 0.0509, 0.255], ["O", 0.9061, 0.6835, 0.9835], ["O", 0.6267, 0.483, 0.4648], ["O", 0.9466, 0.9302, 0.9504], ["Zn", 0.1323, 0.3022, 0.4693], ["Zn", 0.8173, 0.9974, 0.016], ["O", 0.3246, 0.6964, 0.1363], ["Zn", 0.6354, 0.2876, 0.1254], ["O", 0.5628, 0.6222, 0.999], ["Zn", 0.5175, 0.7887, 0.8993], ["O", 0.2546, 0.2284, 0.0776]]}, "structure_after_r2scan": {"lattice_angstrom": [[12.072, -0.019, -0.08], [-0.019, 11.678, -0.22], [-0.08, -0.22, 11.606]], "sites_fractional": [["O", 0.9127, 0.7908, 0.251], ["Zn", 0.0367, 0.3592, 0.6935], ["Zn", 0.2385, 0.1792, 0.8981], ["O", 0.8926, 0.6129, 0.399], ["Zn", 0.8416, 0.6282, 0.237], ["O", 0.151, 0.8104, 0.3308], ["Zn", 0.9801, 0.5474, 0.5161], ["O", 0.7215, 0.047, 0.9286], ["Zn", 0.38, 0.61, 0.0171], ["O", 0.8879, 0.8448, 0.501], ["O", 0.6678, 0.7604, 0.4032], ["Zn", 0.2353, 0.4517, 0.8472], ["O", 0.986, 0.1292, 0.9231], ["O", 0.3183, 0.0057, 0.7138], ["Zn", 0.3704, 0.4529, 0.6145], ["Zn", 0.875, 0.9223, 0.3481], ["O", 0.1275, 0.8214, 0.056], ["O", 0.2189, 0.2199, 0.3434], ["O", 0.0636, 0.9839, 0.678], ["Zn", 0.5681, 0.8617, 0.4716], ["O", 0.6642, 0.915, 0.6375], ["Zn", 0.4383, 0.0589, 0.8092], ["O", 0.09, 0.4657, 0.4313], ["Zn", 0.9964, 0.8363, 0.6257], ["O", 0.737, 0.0032, 0.3889], ["O", 0.7465, 0.5225, 0.8585], ["Zn", 0.232, 0.8258, 0.1814], ["Zn", 0.5445, 0.0956, 0.5666], ["Zn", 0.086, 0.9951, 0.0285], ["O", 0.212, 0.4421, 0.2338], ["O", 0.2998, 0.3971, 0.4818], ["Zn", 0.3361, 0.9107, 0.9721], ["Zn", 0.7691, 0.6528, 0.964], ["Zn", 0.123, 0.6293, 0.6907], ["Zn", 0.0725, 0.0841, 0.5516], ["Zn", 0.3121, 0.0985, 0.3924], ["O", 0.5106, 0.183, 0.0652], ["O", 0.3091, 0.7962, 0.6055], ["Zn", 0.5733, 0.5172, 0.837], ["Zn", 0.0485, 0.4434, 0.2723], ["O", 0.228, 0.0028, 0.4836], ["Zn", 0.6915, 0.0369, 0.763], ["Zn", 0.0095, 0.5359, 0.0178], ["Zn", 0.9447, 0.0281, 0.7858], ["O", 0.4358, 0.1108, 0.2976], ["Zn", 0.1401, 0.2139, 0.1896], ["O", 0.2659, 0.548, 0.7136], ["O", 0.9069, 0.3205, 0.8081], ["O", 0.6588, 0.4448, 0.1658], ["Al", 0.607, 0.5733, 0.117], ["O", 0.4887, 0.9399, 0.916], ["O", 0.3853, 0.2159, 0.8485], ["O", 0.9908, 0.0386, 0.4069], ["O", 0.7492, 0.6484, 0.6381], ["Zn", 0.9558, 0.13, 0.275], ["O", 0.941, 0.515, 0.1724], ["Al", 0.5352, 0.2199, 0.3355], ["Zn", 0.234, 0.5267, 0.3927], ["Zn", 0.4664, 0.9554, 0.2287], ["Zn", 0.4486, 0.3131, 0.9793], ["Zn", 0.2175, 0.4151, 0.0704], ["Al", 0.3311, 0.9413, 0.5795], ["Al", 0.015, 0.2763, 0.9013], ["O", 0.5913, 0.358, 0.9024], ["O", 0.6941, 0.7811, 0.8897], ["Zn", 0.3563, 0.6985, 0.7303], ["Zn", 0.6181, 0.3705, 0.5562], ["O", 0.5164, 0.6634, 0.7423], ["Zn", 0.1216, 0.9723, 0.3325], ["O", 0.0325, 0.366, 0.0226], ["O", 0.5607, 0.2287, 0.4843], ["Zn", 0.1888, 0.7135, 0.9428], ["Zn", 0.6392, 0.7918, 0.2445], ["O", 0.3478, 0.7465, 0.9017], ["O", 0.8292, 0.0882, 0.6774], ["O", 0.507, 0.423, 0.6877], ["Zn", 0.006, 0.7419, 0.385], ["Zn", 0.7567, 0.3641, 0.9041], ["Al", 0.4085, 0.6903, 0.2751], ["Zn", 0.5165, 0.282, 0.7676], ["O", 0.3317, 0.6487, 0.393], ["O", 0.0563, 0.2457, 0.5758], ["O", 0.0797, 0.7068, 0.5436], ["Zn", 0.9772, 0.7854, 0.8714], ["Zn", 0.8219, 0.5141, 0.7084], ["O", 0.9914, 0.5182, 0.6785], ["O", 0.4577, 0.9703, 0.5126], ["Zn", 0.5829, 0.0378, 0.0179], ["O", 0.6561, 0.1931, 0.2601], ["Zn", 0.8502, 0.1166, 0.022], ["O", 0.6234, 0.9563, 0.1709], ["O", 0.351, 0.4456, 0.9751], ["Zn", 0.8285, 0.246, 0.6698], ["Zn", 0.7886, 0.976, 0.5487], ["O", 0.1202, 0.7688, 0.7947], ["O", 0.5149, 0.6017, 0.2289], ["Zn", 0.899, 0.3535, 0.1282], ["O", 0.0921, 0.0511, 0.1891], ["Zn", 0.3242, 0.3446, 0.3113], ["O", 0.9961, 0.2823, 0.2426], ["O", 0.3342, 0.9645, 0.1338], ["Zn", 0.3656, 0.1349, 0.1287], ["O", 0.2099, 0.0138, 0.9222], ["O", 0.4786, 0.8201, 0.3093], ["Zn", 0.7372, 0.7927, 0.724], ["Zn", 0.9753, 0.798, 0.1051], ["Zn", 0.7877, 0.7045, 0.4885], ["O", 0.4755, 0.3436, 0.2845], ["O", 0.717, 0.6763, 0.1371], ["O", 0.8875, 0.8602, 0.7577], ["O", 0.8379, 0.0633, 0.1798], ["O", 0.5652, 0.1299, 0.7259], ["O", 0.789, 0.2746, 0.0378], ["O", 0.1419, 0.305, 0.8256], ["Zn", 0.5706, 0.476, 0.3194], ["Zn", 0.5901, 0.6077, 0.6063], ["O", 0.7634, 0.3775, 0.6239], ["Zn", 0.1872, 0.9308, 0.7727], ["Zn", 0.2262, 0.751, 0.4696], ["O", 0.1584, 0.554, 0.962], ["Al", 0.7119, 0.0563, 0.2518], ["O", 0.929, 0.6736, 0.981], ["O", 0.5871, 0.5086, 0.4774], ["O", 0.9357, 0.9149, 0.9918], ["Zn", 0.1536, 0.3137, 0.4725], ["Zn", 0.7855, 0.8985, 0.9513], ["O", 0.3288, 0.6994, 0.1489], ["Zn", 0.642, 0.286, 0.1194], ["O", 0.5425, 0.6109, 0.9853], ["Zn", 0.5302, 0.77, 0.8873], ["O", 0.25, 0.2353, 0.0709]]}, "run_times": ["r²SCAN and HSE06 on the channel's crystal in our DFT code (4 atoms): 11 s on 16 vCPUs (Intel Xeon).", "melt, quench and vibrations of the glass with PET-MAD, 6 runs (131 atoms): 2,830 to 7,394 s each on 4 vCPUs (AMD EPYC).", "r²SCAN relaxation of the glass in our DFT code, 6 runs (131 atoms): 247 to 919 s each on 16 vCPUs (AMD EPYC).", "levels of the glass in our DFT code, once with HSE06 and twice with dielectric-dependent PBE0, 6 runs (131 atoms): 426 to 666 s each on 16 vCPUs (AMD EPYC).", "melt and quench of the insulator on the channel with PET-MAD, 10 runs (331 atoms): 1,377 to 3,104 s each on 16 vCPUs (AMD EPYC).", "r²SCAN relaxation of the stack in our DFT code, 10 runs (421 atoms): 459 to 1,028 s each on 16 vCPUs (AMD EPYC, Intel Xeon)."]}